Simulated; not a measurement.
{"formula": "Ba3SeS2", "space_group": "Immm", "property": "spin–orbit splittings at the band edges", "method": {"name": "r²SCAN with spin–orbit coupling", "program": "dft", "known_error": "In our tests on 11 semiconductors with no atom heavier than tellurium, r²SCAN's split-off energies were typically 5% under the measured ones (in Carrier and Wei, arXiv:cond-mat/0403409), while its gaps are usually too narrow, and its spin splittings have had only one test against measurement (Sakano et al., arXiv:1205.3005)."}, "notes": ["The bands, and so the gap, were made self-consistent with spin–orbit coupling, with no atom moved.", "The crystal has an inversion, which with time reversal keeps every level twofold, so no band's spins are split.", "Coordinates of k are in the reciprocal axes of the conventional cell.", "The remaining notes are on the crystal's structure and ground state.", "The gap in r²SCAN+rVV10 is typically 20 to 30% too narrow, by our tests."], "values": {"r²SCAN_gap_without_the_coupling_eV": 2.45, "r²SCAN_gap_with_the_coupling_eV": 2.36, "valence_top_at": "Γ", "conduction_bottom_at": "zone-boundary point k = (0.5, 0, 0.5)", "valence_split_off_energy_eV": 0.26, "valence_spin_splitting_meV": 0, "valence_spin_splitting_coefficient_α_eV_Å": 0, "conduction_spin_splitting_meV": 0, "conduction_spin_splitting_coefficient_α_eV_Å": 0}, "structure": {"cell": {"a": 4.568, "b": 6.471, "c": 13.714}, "sites": [["Ba", "2a", 0, 0, 0], ["Ba", "4i", 0, 0, 0.328], ["Se", "2d", 0.5, 0, 0.5], ["S", "4j", 0.5, 0, 0.166]], "relaxed_in": "r²SCAN+rVV10", "starting_structure": "a calculated one from the Alexandria database"}, "ground_state": {"method": "r²SCAN+rVV10", "program": "dft", "energy_above_hull_meV_per_atom": 6, "magnetic_order": "none"}, "notes_on_the_results": {"notes": ["Without the coupling, the valence edge at Γ has three levels within 36 meV. With it, the second pair of levels there lies 28 meV lower than the first, and the third 271 meV lower. That fits one threefold level which the crystal field has split, with a split-off energy of 255 meV, though the levels' orbitals weren't examined.", "Without the coupling, the conduction edge isn't a threefold level that lies clear of the other bands, so it gets no split-off energy."]}, "run_times": {"this_property": ["r²SCAN single point, 2 runs (6 atoms): 6 s (48 k-points) and 7 s (192 k-points) on 4 vCPUs (AMD EPYC).", "r²SCAN single point with band energies, 3 runs (6 atoms, 48 k-points): from 8 s (bands at 21 k-points) to 14 s (bands at 78 k-points) on 4 vCPUs (AMD EPYC), summing to 34 s.", "r²SCAN+SOC single point with band energies (6 atoms, 48 k-points, with a search for the band edges over many further k-points): 12 s on 16 vCPUs (AMD EPYC).", "Together these used 6.3 vCPU-minutes."]}}